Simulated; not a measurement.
{"formula": "LaCuO2", "space_group": "R-3m", "property": "the optical frequencies, with the atoms that move in each", "method": {"name": "lattice dynamics at Γ, starting from the crystal as relaxed in r²SCAN+D3", "program": "our DFT code", "run_in": "r²SCAN+D3", "as_run": ["Our DFT code calculated the vibrations at Γ by perturbation theory in r²SCAN+D3, for the relaxed crystal."], "in_general": "The harmonic frequencies at the zone centre of the primitive cell are calculated in the ground state's own method and magnetic order, for a metal or an insulator. They leave out the longitudinal shift, anharmonicity and the rest of the zone, so they can't show that a crystal is stable. Against 15 or more crystals' measurements, r²SCAN's and HSE06's highest frequency was typically 2 or 3% off, more if soft. Our DFT code gives the force constants, or VASP the forces on displaced atoms, from which our own scripts take them. The scripts impose the crystal's symmetry and the acoustic sum rule, and find the modes."}, "notes": ["Our DFT code calculated the vibrations at Γ by perturbation theory in r²SCAN+D3, for the relaxed crystal."], "structure": {"cell": {"a": 3.839, "c": 16.855}, "sites": [["La", "3a", 0, 0, 0], ["Cu", "3b", 0, 0, 0.5], ["O", "6c", 0, 0, 0.3937]], "relaxed_in": "r²SCAN+D3", "starting_structure": "a measured one from the Crystallography Open Database"}, "values": {"lowest_optical_vibration_at_Γ_in_cm⁻¹": 116, "highest_vibration_at_Γ_without_the_longitudinal_shift_in_cm⁻¹": 658}, "notes_on_the_results": {"notes": ["Optical vibrations at Γ in cm⁻¹, each with the element that has the largest share of its kinetic energy: 116 (×2, 68% Cu), 196 (42% Cu), 286 (×2, 86% O), 306 (×2, 100% O), 625 (69% O), 658 (100% O). In a polar crystal these are the transverse frequencies.", "Each element's frequency in cm⁻¹, if one of its atoms moved in every primitive cell, all in step, with the other atoms held, as a root mean square over sites and directions: La 114, Cu 232 and O 416. That leaves out the forces between an atom and its own copies, the nearest 3.8 Å away, so an atom that moved alone could be far faster. The root mean square of all the frequencies at Γ, with the three acoustic ones as zero, is 322 cm⁻¹."]}, "run_times": {"this_calculation": ["Our DFT code, r²SCAN+D3 DFPT Γ-point phonons with their ground state (4 atoms, 196 k-points): 40 s on 4 vCPUs (AMD EPYC)."]}}